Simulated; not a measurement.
{"formula": "LaZrSe3", "space_group": "Cmcm", "property": "relaxed structure and formation energy", "method": {"name": "r²SCAN+rVV10", "program": "dft"}, "notes": ["A learned potential took the relaxation's first steps, and DFT finished it. No distortion of lower symmetry was looked for, except any that an order of spins or orbitals brings, so the crystal may be unstable against one.", "The hull is built from a list of measured and predicted phases of these elements, in the same method. Most of those were relaxed by a learned potential and then loosely by DFT, which in a few left the potential's cell as it was.", "In our tests the cohesive energies of 22 transition metals missed by 0.4 eV per atom on average, and a compound carries its elements' errors in proportion.", "The states at the Fermi level are averaged over about 0.1 eV.", "A label such as Se1 counts that element's sites, in the structure's order.", "Our list of phases has no other structure of this formula, so none was compared."], "structure": {"cell": {"a": 3.969, "b": 12.691, "c": 9.904}, "sites": [["La", "4c", 0, 0.2472, 0.25], ["Zr", "4a", 0, 0, 0], ["Se", "4c", 0, 0.9277, 0.25], ["Se", "8f", 0, 0.3591, 0.558]], "relaxed_in": "r²SCAN+rVV10", "before_relaxation": {"source": "a calculated one from the Open Quantum Materials Database", "space_group": "Cmcm", "cell": {"a": 3.988, "b": 12.736, "c": 9.963}, "sites": [["La", "4c", 0, 0.2461, 0.25], ["Zr", "4a", 0, 0, 0], ["Se", "4c", 0, 0.9259, 0.25], ["Se", "8f", 0, 0.3588, 0.5587]]}}, "values": {"formation_energy_eV_per_atom": -1.953, "energy_above_hull_meV_per_atom": 48, "cohesive_energy_eV_per_atom": 5.62, "band_gap_eV": 0.0, "states_at_fermi_level_per_eV_per_atom": 0.34, "unenhanced_sommerfeld_coefficient_mJ_per_K2_per_mol_of_atoms": 0.8, "density_g_per_cm3": 6.22, "volume_Å3_per_atom": 24.94, "magnetic_order": "none", "dimensions_of_bonding": 3, "is_polar": false, "nearest_neighbours_Å": {"Zr–Se": 2.64, "La–Se": 3.03}, "neighbours": {"La": "8 Se (2 at 3.03, 4 at 3.06 and 2 at 3.36 Å) [1 more Se at 4.05 Å]", "Zr": "6 Se (2 at 2.64 and 4 at 2.73 Å) [ZrSe₆ octahedron, angles 87 to 93°]", "Se1": "2 Zr at 2.64 Å (139° apart) and 2 La at 3.03 Å", "Se2": "2 Zr at 2.73 Å (93° apart) and 3 La (2 at 3.06 and 1 at 3.36 Å)"}, "shortest_distances_of_other_pairs_Å": {"La–La": 3.97, "Zr–Zr": 3.97, "La–Zr": 4.0}, "lowest_mixture_of_other_formulas": [{"formula": "La2ZrSe5", "space_group": "Pnma", "share_of_atoms": 0.8, "formation_energy_eV_per_atom": -2.102, "structure_is_from": "the Materials Project"}, {"formula": "ZrSe", "space_group": "P-6m2", "share_of_atoms": 0.2, "formation_energy_eV_per_atom": -1.592, "structure_is_from": "the Materials Project"}], "energy_above_that_mixture_meV_per_atom": 48}, "notes_on_the_results": {"notes": ["Through its 8 Se, La shares faces with 2 La, edges with 4 La and 6 Zr, and corners with 4 Zr. Through its 6 Se, Zr shares edges with 6 La and 2 Zr, and corners with 4 La and 2 Zr (Zr–Se–Zr 139°).", "The formation energy is relative to double hcp La, ω-Zr (lower in r²SCAN+rVV10 than its usual form) and trigonal Se.", "No lower state came from starting with parallel or opposed spins. The first, coarse run had moments, which died in the relaxation."], "on_the_method": {"known_error": "On compounds with a large volume per atom in our tests, it missed measured formation enthalpies by 0.06 eV per atom and volumes by 1.7% on average. Its competing phases and elements may have used any of our builds. Put on one zero, their energies agreed within 0.13 meV per atom in nine of ten, but about one magnetic run in fifty ended in another state."}}, "run_times": {"relaxation_and_ground_state": ["The learned potential PET-MAD, first guess at the structure, which DFT may not use (10 atoms): 13 s on 4 vCPUs (AMD EPYC).", "r²SCAN+rVV10 single point, 2 runs (10 atoms): 12 s (144 k-points, light settings) and 24 s (48 k-points, spin-polarised) on 4 vCPUs (AMD EPYC).", "r²SCAN+rVV10 single point, 9 runs: from 7 s (10 atoms, 144 k-points, spin-polarised, light settings) to 16 s (20 atoms, 72 k-points, spin-polarised, light settings) on 16 vCPUs (AMD EPYC), summing to 1.8 min.", "r²SCAN+rVV10 relaxation, 3 runs (10 atoms): from 19 s to 22 s (both of those: 160 k-points, spin-polarised, 5 steps) on 16 vCPUs (AMD EPYC), summing to 61 s.", "r²SCAN+rVV10 single point with band energies (10 atoms, 180 k-points, bands at 168 k-points): 16 s on 16 vCPUs (AMD EPYC).", "Together these used 52 vCPU-minutes."]}}